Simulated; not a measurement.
{"series": "H beside an impurity on one N site of GaN (at N98) in a stack of Al₂SiO₅ on GaN(0001), by the impurity", "what_changes": "the impurity", "about": "These values are gathered from the members' own records, and the series may have further members that aren't given here. A pair of members is compared in the methods that have both. The methods disagree on it if two put it in opposite orders, each by more than any stated margin, and it's otherwise too close to tell if one is within that margin. Signs are counted likewise. A percentage is null where the mean size is within the margin. Agreement between methods doesn't show that they're right.", "quantities": [{"quantity": "the binding energy against the free atoms or radicals, in eV, with the Fermi level at mid-gap in GaN", "methods_and_checks": ["Plane-wave PAW DFT, with waves that fade out about a cutoff of 510 eV and end at 561, the one k-point (¼, ¼, ¼) and 0.01 eV of Gaussian smearing. The meta-GGA r²SCAN and the screened hybrid HSE06 each relaxed all the atoms, at a fixed lattice. The learned potential PET-MAD proposed the forms. Each defect is in its lowest held charge, and a group such as OH is whole unless a note says otherwise. A layer's band edges are calculated apart, in the same functional on a k-mesh, and lined up by the potential at its inner atoms. They are the bulk material's, and lack a thin layer's confinement, though a monolayer's are those of the lone sheet. A crystal's have r²SCAN's shift from spin–orbit coupling, which nothing else has, and a glass's lie in the tails of its bands. Against 10 measured activation energies of H₂'s reaction with dangling bonds and of the H's loss, with zero-point terms, HSE06 was 0.35 eV off on average (16% of their size). That missed our marks, but beat predicting no change between like cases. The others' mean misses were: HISS 0.36 eV (17%), r²SCAN 0.39 eV (18%). At the Si and Ge of a channel, its barriers counted from H₂ in the gas were on average 0.33 eV too low (21%), and its energies to free an H atom 0.48 eV too high (18%). Some of the measured barriers count from H₂ dissolved in the oxide, which could move that first error by 0.1 eV (6%) either way. Those are all in Si, SiGe, SiC or SiO₂, and no other material's, passivant's or step's energy was checked. r²SCAN's anharmonic X–H stretches were on average 2.6% from 12 measured ones, some of them on free surfaces. That failed our check, as it did no better between like cases than predicting no change. Against 10 measured levels of dangling bonds at Si and SiC under SiO₂, HSE06 was 0.58 eV off on average (28% of the gap). That failed our check, as it did no better between like cases than predicting no change. On Si its +1/0 levels were on average 0.31 eV too low (28%), and its 0/−1 levels 0.13 eV too high (12%). On SiC those of a C adatom over a second-layer C, which may not be the measured centre, were 2.01 eV too high (62%). On the hollow site, which was tried afterwards, its +1/0 level was 0.43 eV too low (13%), and its 0/−1 level 0.92 eV too high (28%). Against 46 measured levels of main-group defects in bulk crystals, placed in the middle of such stacks' channels, HSE06 gave a value for 43, and was 0.13 eV off on average (7% of the gap). That missed our marks, but beat predicting no change between like cases. Against 24 measured levels of transition metals placed likewise, HSE06 was 0.18 eV off on average (13% of the gap). That passed our check. Against 9 measured levels in insulators, which are less surely assigned, HSE06 gave a value for 7, and was 0.54 eV off on average (8% of the insulator's calculated gap), mostly too low. That missed our marks, but beat predicting no change between like cases. Against 36 measured valence offsets at insulators, HSE06 was 0.73 eV off on average (36% of their size), mostly too low. That missed our marks, but beat predicting no change between like cases. HSE06's isotropic hyperfine couplings were a median of 22% from 9 measured ones. That missed our marks, but beat predicting no change between like cases."], "members": [{"member": "C", "note": "At mid-gap HSE06 has the charge −1 when bare, and 0 with the passivant. In HSE06's charge +1 the passivant isn't bonded to C276, as it is in the rest. A level between the two sorts moves the passivant, which may have a barrier.", "HSE06": 2.6, "HISS": 2.59, "r²SCAN": 2.48}, {"member": "O", "note": "At mid-gap HSE06 has the charge +1 when bare, and +2 with the passivant. ", "HSE06": 1.63, "HISS": 1.67, "r²SCAN": 1.48}], "agreement": {"margin": 0.05, "all methods": {"on_each_member's_sign": {"agree": 2, "disagree": 0}, "on_each_pair's_order": {"agree": 1, "disagree": 0}}, "HISS against HSE06": {"on_each_member's_sign": {"agree": 2, "disagree": 0}, "on_each_pair's_order": {"agree": 1, "disagree": 0}, "mean_difference": 0.015, "mean_absolute_difference_as_percent_of_the_mean_size": 1.2, "mean_absolute_difference_in_changes_between_members_as_percent_of_their_mean_size": 5.2}, "r²SCAN against HSE06": {"on_each_member's_sign": {"agree": 2, "disagree": 0}, "on_each_pair's_order": {"agree": 1, "disagree": 0}, "mean_difference": -0.135, "mean_absolute_difference_as_percent_of_the_mean_size": 6.4, "mean_absolute_difference_in_changes_between_members_as_percent_of_their_mean_size": 3.1}}}, {"quantity": "the energy that passivation takes up, in eV, with atoms exchanged with their elements and the Fermi level at mid-gap in GaN", "methods_and_checks": ["Plane-wave PAW DFT, with waves that fade out about a cutoff of 510 eV and end at 561, the one k-point (¼, ¼, ¼) and 0.01 eV of Gaussian smearing. The meta-GGA r²SCAN and the screened hybrid HSE06 each relaxed all the atoms, at a fixed lattice. The learned potential PET-MAD proposed the forms. Each defect is in its lowest held charge, and a group such as OH is whole unless a note says otherwise. A layer's band edges are calculated apart, in the same functional on a k-mesh, and lined up by the potential at its inner atoms. They are the bulk material's, and lack a thin layer's confinement, though a monolayer's are those of the lone sheet. A crystal's have r²SCAN's shift from spin–orbit coupling, which nothing else has, and a glass's lie in the tails of its bands. Against 10 measured activation energies of H₂'s reaction with dangling bonds and of the H's loss, with zero-point terms, HSE06 was 0.35 eV off on average (16% of their size). That missed our marks, but beat predicting no change between like cases. The others' mean misses were: HISS 0.36 eV (17%), r²SCAN 0.39 eV (18%). At the Si and Ge of a channel, its barriers counted from H₂ in the gas were on average 0.33 eV too low (21%), and its energies to free an H atom 0.48 eV too high (18%). Some of the measured barriers count from H₂ dissolved in the oxide, which could move that first error by 0.1 eV (6%) either way. Those are all in Si, SiGe, SiC or SiO₂, and no other material's, passivant's or step's energy was checked. r²SCAN's anharmonic X–H stretches were on average 2.6% from 12 measured ones, some of them on free surfaces. That failed our check, as it did no better between like cases than predicting no change. Against 10 measured levels of dangling bonds at Si and SiC under SiO₂, HSE06 was 0.58 eV off on average (28% of the gap). That failed our check, as it did no better between like cases than predicting no change. On Si its +1/0 levels were on average 0.31 eV too low (28%), and its 0/−1 levels 0.13 eV too high (12%). On SiC those of a C adatom over a second-layer C, which may not be the measured centre, were 2.01 eV too high (62%). On the hollow site, which was tried afterwards, its +1/0 level was 0.43 eV too low (13%), and its 0/−1 level 0.92 eV too high (28%). Against 46 measured levels of main-group defects in bulk crystals, placed in the middle of such stacks' channels, HSE06 gave a value for 43, and was 0.13 eV off on average (7% of the gap). That missed our marks, but beat predicting no change between like cases. Against 24 measured levels of transition metals placed likewise, HSE06 was 0.18 eV off on average (13% of the gap). That passed our check. Against 9 measured levels in insulators, which are less surely assigned, HSE06 gave a value for 7, and was 0.54 eV off on average (8% of the insulator's calculated gap), mostly too low. That missed our marks, but beat predicting no change between like cases. Against 36 measured valence offsets at insulators, HSE06 was 0.73 eV off on average (36% of their size), mostly too low. That missed our marks, but beat predicting no change between like cases. HSE06's isotropic hyperfine couplings were a median of 22% from 9 measured ones. That missed our marks, but beat predicting no change between like cases."], "members": [{"member": "C", "note": "At mid-gap HSE06 has the charge −1 when bare, and 0 with the passivant. In HSE06's charge +1 the passivant isn't bonded to C276, as it is in the rest. A level between the two sorts moves the passivant, which may have a barrier.", "HSE06": -0.33, "HISS": -0.33, "r²SCAN": -0.15}, {"member": "O", "note": "At mid-gap HSE06 has the charge +1 when bare, and +2 with the passivant. ", "HISS": 0.6, "r²SCAN": 0.85}]}, {"quantity": "the level +1/0 with the passivant, in eV over the valence edge of GaN", "methods_and_checks": ["Plane-wave PAW DFT, with waves that fade out about a cutoff of 510 eV and end at 561, the one k-point (¼, ¼, ¼) and 0.01 eV of Gaussian smearing. The meta-GGA r²SCAN and the screened hybrid HSE06 each relaxed all the atoms, at a fixed lattice. The learned potential PET-MAD proposed the forms. Each defect is in its lowest held charge, and a group such as OH is whole unless a note says otherwise. A layer's band edges are calculated apart, in the same functional on a k-mesh, and lined up by the potential at its inner atoms. They are the bulk material's, and lack a thin layer's confinement, though a monolayer's are those of the lone sheet. A crystal's have r²SCAN's shift from spin–orbit coupling, which nothing else has, and a glass's lie in the tails of its bands. Against 10 measured activation energies of H₂'s reaction with dangling bonds and of the H's loss, with zero-point terms, HSE06 was 0.35 eV off on average (16% of their size). That missed our marks, but beat predicting no change between like cases. The others' mean misses were: HISS 0.36 eV (17%), r²SCAN 0.39 eV (18%). At the Si and Ge of a channel, its barriers counted from H₂ in the gas were on average 0.33 eV too low (21%), and its energies to free an H atom 0.48 eV too high (18%). Some of the measured barriers count from H₂ dissolved in the oxide, which could move that first error by 0.1 eV (6%) either way. Those are all in Si, SiGe, SiC or SiO₂, and no other material's, passivant's or step's energy was checked. r²SCAN's anharmonic X–H stretches were on average 2.6% from 12 measured ones, some of them on free surfaces. That failed our check, as it did no better between like cases than predicting no change. Against 10 measured levels of dangling bonds at Si and SiC under SiO₂, HSE06 was 0.58 eV off on average (28% of the gap). That failed our check, as it did no better between like cases than predicting no change. On Si its +1/0 levels were on average 0.31 eV too low (28%), and its 0/−1 levels 0.13 eV too high (12%). On SiC those of a C adatom over a second-layer C, which may not be the measured centre, were 2.01 eV too high (62%). On the hollow site, which was tried afterwards, its +1/0 level was 0.43 eV too low (13%), and its 0/−1 level 0.92 eV too high (28%). Against 46 measured levels of main-group defects in bulk crystals, placed in the middle of such stacks' channels, HSE06 gave a value for 43, and was 0.13 eV off on average (7% of the gap). That missed our marks, but beat predicting no change between like cases. Against 24 measured levels of transition metals placed likewise, HSE06 was 0.18 eV off on average (13% of the gap). That passed our check. Against 9 measured levels in insulators, which are less surely assigned, HSE06 gave a value for 7, and was 0.54 eV off on average (8% of the insulator's calculated gap), mostly too low. That missed our marks, but beat predicting no change between like cases. Against 36 measured valence offsets at insulators, HSE06 was 0.73 eV off on average (36% of their size), mostly too low. That missed our marks, but beat predicting no change between like cases. HSE06's isotropic hyperfine couplings were a median of 22% from 9 measured ones. That missed our marks, but beat predicting no change between like cases."], "members": [{"member": "C", "note": "In HSE06's charge +1 the passivant isn't bonded to C276, as it is in the rest. A level between the two sorts moves the passivant, which may have a barrier.", "HSE06": -0.23, "HISS": 0.12, "TASK": -0.64, "r²SCAN": -0.56}, {"member": "O", "note": "In HSE06 these two charges are never the lowest together. ", "HSE06": 1.28, "HISS": 1.69, "TASK": 0.65, "r²SCAN": 0.72}], "agreement": {"margin": 0.05, "HISS against HSE06": {"on_each_member's_sign": {"agree": 1, "disagree": 1}, "on_each_pair's_order": {"agree": 1, "disagree": 0}, "mean_difference": 0.38, "mean_absolute_difference_as_percent_of_the_mean_size": 50.3, "mean_absolute_difference_in_changes_between_members_as_percent_of_their_mean_size": 4.0}, "TASK against HSE06": {"on_each_member's_sign": {"agree": 2, "disagree": 0}, "on_each_pair's_order": {"agree": 1, "disagree": 0}, "mean_difference": -0.52, "mean_absolute_difference_as_percent_of_the_mean_size": 68.9, "mean_absolute_difference_in_changes_between_members_as_percent_of_their_mean_size": 14.6}, "r²SCAN against HSE06": {"on_each_member's_sign": {"agree": 2, "disagree": 0}, "on_each_pair's_order": {"agree": 1, "disagree": 0}, "mean_difference": -0.445, "mean_absolute_difference_as_percent_of_the_mean_size": 58.9, "mean_absolute_difference_in_changes_between_members_as_percent_of_their_mean_size": 15.2}}}]}